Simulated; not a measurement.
{"formula": "Ba3CrTi2O9", "space_group": "C2/m", "property": "orbital make-up of the electronic states", "method": {"name": "r²SCAN+U (U = 1 eV on Cr and 1.4 eV on Ti), with Löwdin's projections of the states", "program": "our DFT code", "known_error": "In our tests on eleven compounds of Cr to Ni, VASP's U, which acts on other orbitals than our DFT code's, gave the d states 1 to 9 points more of the valence edge, in one made the lowest empty state another band's, and moved the d states' centre up by up to 0.4 eV and the anion's p down by up to 0.6 in the five where those were compared, while another choice of orbitals often changes a share by 10 to 60% of itself."}, "notes": ["Our DFT code projects the states on free atoms' orbitals, made orthogonal by Löwdin's method, and our own script averages over energy, so counts and shares are approximate.", "A shell's centre is the mean energy of the middle 80% of its filled states, over all its element's atoms, and its marks are the means around their 10% and 90% points. Its count includes its share of the bonds, so a formally empty shell has one too.", "What a shell has below the lowest energy that is counted, as in the 2s bands of N, O and F, is left out, so its count can be short.", "Energies are from the valence-band top, and states are counted down to −12 eV, or −17 for Ba 5p. A shell may have gaps between its marks, so its centre is a mean and needn't be a level. Weight in a distant band can pull a mark far out, and the centre too.", "The U lowers the filled states of the shell that it acts on and raises the empty ones, so these figures depend on its size.", "The shares of the highest filled and the lowest empty state are means over any states that are degenerate with them. Those within 0.3 eV can differ, since a flatter band nearby can outweigh that state.", "The rest of the states lies in shells that aren't named, such as most elements' outer s, or in no orbital, as between the atoms. Most metals' empty p shells aren't projected on, so their neighbours' counts and shares take in part of that weight.", "The empty d shell of Ba is projected on for the shares, and not for the counts.", "The d shell of Ba is wide enough to take in part of the neighbours' states, so its weight in the filled states can be too high.", "These states are calculated without spin–orbit coupling, which would split Ba 5p.", "The remaining notes are on the crystal's structure and ground state.", "r²SCAN+U can choose the wrong magnetic order, or give one to a crystal that really has none.", "With a U, an order of the d orbitals can distort a crystal far more than it really does."], "caution": "The crystal's structure or ground state is in some doubt; see the notes after the results.", "structure": {"cell": {"a": 9.765, "b": 5.601, "c": 6.883, "beta": 90.5}, "sites": [["Ba", "2a", 0, 0, 0], ["Ba", "4i", 0.3336, 0, 0.6647], ["Cr", "2c", 0, 0, 0.5], ["Ti", "4i", 0.3311, 0, 0.168], ["O", "2b", 0, 0.5, 0], ["O", "4e", 0.25, 0.25, 0], ["O", "4i", 0.1705, 0, 0.3314], ["O", "8j", 0.0802, 0.2438, 0.6626]], "relaxed_in": "r²SCAN+U (U = 1 eV on Cr and 1.4 eV on Ti)", "starting_structure": "a calculated one from the Alexandria database"}, "values": {"filled_shells": {"Ba 5p": {"electrons_per_atom": 5.9, "centre_eV": -10.14, "lower_mark_eV": -10.5, "upper_mark_eV": -7.9}, "Cr 3d": {"electrons_per_atom": 4.0, "centre_eV": -2.95, "lower_mark_eV": -4.4, "upper_mark_eV": -0.2}, "Ti 3d": {"electrons_per_atom": 2.0, "centre_eV": -3.17, "lower_mark_eV": -4.7, "upper_mark_eV": -1.6}, "O 2p": {"electrons_per_atom": 5.1, "centre_eV": -2.26, "lower_mark_eV": -4.3, "upper_mark_eV": -0.6}}, "shares_within_0.3_eV_of_the_valence_band_top_percent": {"O 2p": 63, "Cr 3d": 30, "Ba 5d": 3, "Ti 3d": 2, "the rest": 3}, "shares_within_0.3_eV_of_the_conduction_band_bottom_percent": {"Cr 3d": 60, "O 2p": 25, "Ti 3d": 10, "Ba 5d": 3, "the rest": 3}, "shares_of_the_highest_filled_state_percent": {"O 2p": 60, "Cr 3d": 33, "Ba 5d": 3, "Ti 3d": 1, "the rest": 3}, "shares_of_the_lowest_empty_state_percent": {"Cr 3d": 61, "Ti 3d": 17, "O 2p": 17, "Ba 5d": 3, "the rest": 3}}, "ground_state": {"method": "r²SCAN+U", "program": "our DFT code", "energy_above_hull_meV_per_atom": 42, "magnetic_order": "antiferromagnetic"}, "notes_on_the_results": {"notes": ["The highest energy at which Ba 5p holds most of the states is −9.70 eV, and the next band begins 4.55 eV above that.", "The remaining notes are on the crystal's structure and ground state.", "The crystal's structure is within 0.1 Å of space group P-3m1.", "The crystal's relaxation began in space group P-3m1 with 15 atoms in the primitive cell, and didn't keep that symmetry.", "The electrons with a U may settle in several states, and this is the lowest that a search found in this cell.", "In our tests on oxides of tetravalent or pentavalent Cr, so narrow a gap in r²SCAN with a U was typically a quarter of HSE06's. So it may be several times too narrow, though the only one that we could set against measurement was too wide."]}, "run_times": {"this_property": ["Our DFT code, r²SCAN+U single point with density of states, 2 runs (30 atoms, 6×6×6 k-mesh, 11×11×11 k-mesh for the density of states, spin-polarised): 6.0 to 6.7 min each on 16 vCPUs (AMD EPYC).", "Of these, the runs added for the analysis of the shells (methods run: r²SCAN+U) used 1.8 vCPU-hours.", "Of these, the runs added for the analysis of the band edges (methods run: r²SCAN+U) used 97 vCPU-minutes.", "A calculation may also rest on runs that weren't added for it."]}}